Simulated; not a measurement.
{"formula": "Mg6CuIn3", "space_group": "P2_1/m", "property": "orbital make-up of the electronic states", "method": {"name": "r²SCAN, with Löwdin's projections of the states", "program": "our DFT code", "known_error": "In our tests on 61 crystals, our DFT code and VASP agreed within 0.05 eV on a centre and 1 point on a share nine times in ten, but another choice of orbitals often changes a share by 10 to 60% of itself, and typically moves a centre by 0.1 eV, or by 0.3 for an early metal's d and 0.7 for a metal's p."}, "notes": ["Our DFT code projects the states on free atoms' orbitals, made orthogonal by Löwdin's method, and our own script averages over energy, so counts and shares are approximate.", "A shell's centre is the mean energy of the middle 80% of its filled states, over all its element's atoms, and its marks are the means around their 10% and 90% points. Its count includes its share of the bonds, so a formally empty shell has one too.", "Energies are from the Fermi level, and states are counted down to −12 eV, or −17 for In 5s and In 5p. A shell may have gaps between its marks, so its centre is a mean and needn't be a level. Weight in a distant band can pull a mark far out, and the centre too.", "Densities of states are of both spins, and are converged to about 5%, except beside narrow peaks and in dips. Those at the Fermi level are averaged over about 0.1 eV, so beside a steep edge they take in its tail.", "These states are calculated without spin–orbit coupling, which would split In 5p."], "caution": "Some of these results are doubtful; see the notes after them.", "structure": {"cell": {"a": 8.678, "b": 4.608, "c": 11.234, "beta": 101.65}, "sites": [["Mg", "2e", 0.0191, 0.25, 0.3574], ["Mg", "2e", 0.0787, 0.25, 0.0884], ["Mg", "2e", 0.3865, 0.25, 0.9841], ["Mg", "2e", 0.4331, 0.25, 0.596], ["Mg", "2e", 0.6782, 0.25, 0.231], ["Mg", "2e", 0.7849, 0.25, 0.5229], ["Cu", "2e", 0.1285, 0.25, 0.5967], ["In", "2e", 0.0801, 0.25, 0.8179], ["In", "2e", 0.3556, 0.25, 0.3199], ["In", "2e", 0.6685, 0.25, 0.859]], "relaxed_in": "r²SCAN", "starting_structure": "a calculated one from the Alexandria database"}, "values": {"filled_shells": {"Cu 3d": {"electrons_per_atom": 9.8, "centre_eV": -3.36, "lower_mark_eV": -3.8, "upper_mark_eV": -2.8}, "In 5s": {"electrons_per_atom": 1.5, "centre_eV": -5.56, "lower_mark_eV": -8.0, "upper_mark_eV": -1.6}, "In 5p": {"electrons_per_atom": 3.1, "centre_eV": -2.65, "lower_mark_eV": -5.9, "upper_mark_eV": -0.6}}, "states_at_the_fermi_level_per_eV_per_atom": 0.37, "mean_states_per_eV_per_atom_in_ranges_from_the_fermi_level": {"−1.5 to 0 eV": 0.36, "−0.3 to 0 eV": 0.33, "0 to 0.3 eV": 0.37, "0 to 1.5 eV": 0.38}, "shares_at_the_fermi_level_percent": {"In 5p": 46, "In 5s": 7, "Cu 3d": 2, "the rest": 45}, "states_at_the_fermi_level_per_eV_per_atom_of_its_element": {"Cu 3d": 0.058, "In 5s": 0.091, "In 5p": 0.56}}, "ground_state": {"method": "r²SCAN", "program": "our DFT code", "energy_above_hull_meV_per_atom": 87, "magnetic_order": "none"}, "notes_on_the_results": {"notes": ["Within 1.5 eV of the Fermi level the density of states, per eV and atom and averaged over about 0.1 eV, is highest (0.41) at the lower end of that range. Within 1.5 eV of the Fermi level it is lowest (0.33) at −0.10 eV.", "The rest of the states lies in shells that aren't named, such as most elements' outer s, or in no orbital, as between the atoms. At the Fermi level it is so large that the named shells are a poor description. Most metals' empty p shells aren't projected on, so their neighbours' counts and shares take in part of that weight."]}, "run_times": {"this_property": ["Our DFT code, r²SCAN single point with density of states (20 atoms, 160 k-points, 672-point k-mesh for the density of states): 3.3 min on 16 vCPUs (Intel Xeon)."]}}